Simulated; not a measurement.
{"formula": "RbH2SBr", "space_group": "Pmma", "property": "spin–orbit splittings at the band edges", "method": {"name": "r²SCAN with spin–orbit coupling", "program": "dft", "known_error": "In our tests on 11 semiconductors with no atom heavier than tellurium, r²SCAN's split-off energies were typically 5% under the measured ones (in Carrier and Wei, arXiv:cond-mat/0403409), while its gaps are usually too narrow, and its spin splittings have had only one test against measurement (Sakano et al., arXiv:1205.3005)."}, "notes": ["The bands, and so the gap, were made self-consistent with spin–orbit coupling, with no atom moved.", "The crystal has an inversion, which with time reversal keeps every level twofold, so no band's spins are split.", "The remaining notes are on the crystal's structure and ground state.", "The gap in r²SCAN+rVV10 is typically 20 to 30% too narrow, by our tests."], "caution": "The crystal's structure or ground state is in some doubt; see the notes after the results.", "values": {"r²SCAN_gap_without_the_coupling_eV": 4.77, "r²SCAN_gap_with_the_coupling_eV": 4.7, "valence_top_at": "Γ", "conduction_bottom_at": "Γ", "valence_spin_splitting_meV": 0, "valence_spin_splitting_coefficient_α_eV_Å": 0, "conduction_spin_splitting_meV": 0, "conduction_spin_splitting_coefficient_α_eV_Å": 0}, "structure": {"cell": {"a": 9.423, "b": 4.913, "c": 5.766}, "sites": [["Rb", "2a", 0, 0, 0], ["H", "4k", 0.25, 0.2008, 0.3922], ["S", "2e", 0.25, 0, 0.5543], ["Br", "2f", 0.25, 0.5, 0.0406]], "relaxed_in": "r²SCAN+rVV10", "starting_structure": "a calculated one, made by putting other elements into a structure from the Materials Project or the Crystallography Open Database and relaxing it with the learned potential PET-OMat"}, "ground_state": {"method": "r²SCAN+rVV10", "program": "dft", "energy_above_hull_meV_per_atom": 33, "magnetic_order": "none"}, "notes_on_the_results": {"notes": ["Without the coupling, neither edge is a threefold level that lies clear of the other bands, so no split-off energy is given.", "The remaining notes are on the crystal's structure and ground state.", "The crystal's relaxation moved far from the starting structure."]}, "run_times": {"this_property": ["r²SCAN single point, 2 runs (10 atoms): 12 s (144 k-points) and 13 s (36 k-points) on 4 vCPUs (Intel Xeon).", "r²SCAN single point with band energies, 2 runs (10 atoms, 36 k-points): 6 s (bands at 4 k-points) and 11 s (bands at 72 k-points) on 4 vCPUs (Intel Xeon).", "r²SCAN+SOC single point with band energies (10 atoms, 36 k-points, with a search for the band edges over many further k-points): 9 s on 16 vCPUs (Intel Xeon).", "Together these used 5.2 vCPU-minutes."]}}